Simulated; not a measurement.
{"material": "monolayer BiOI on PtTe₂", "family": "contacts to monolayer semiconductors", "design": {"channel": "BiOI", "contact": "PtTe2", "face": null}, "system": "monolayer BiOI on PtTe₂", "channel": "BiOI", "contact": "PtTe₂", "contact_structure": "1T", "contact_face": "(0001)", "method": "One unstrained sheet on a slab of the contact, relaxed in r²SCAN+rVV10 by our DFT code, with 0.1 eV of Gaussian smearing, from a structure that the learned potential PET-MAD had chosen and relaxed. The Fermi level and the electrostatic potential are from r²SCAN+rVV10 single points in our DFT code. The work of separation is from r²SCAN+rVV10 single points on the whole and its two parts, in our DFT code. The free sheet's HSE06 band edges, from our DFT code, with spin–orbit shifts from HSE06 runs with and without the coupling in our DFT code, are placed by the electrostatic potential at the sheet's innermost atoms. The values are the cells' weighted mean. The check against measurements used spin–orbit shifts from r²SCAN+rVV10 in VASP, and wasn't repeated with the shifts that are used here.", "check_against_measurements": {"summary": "Against published spectra of 18 monolayers on clean conductors (such as those of Bruix et al.), hole barriers were 0.20 eV off (root mean square, and 0.64 at worst), and the change from one channel to another 0.13 eV off, while three monolayer transistors' electron barriers (Xing et al. and Liu et al.) were 0.16 to 0.63 eV under the calculated ones. The change from one contact to another is much less sure: in those spectra it was 0.23 eV off, no better than predicting no change (0.20), and in devices, mostly of thicker flakes that were calculated as one sheet, it was 0.34 eV off against 0.42, a gain that rests on one laboratory's series, with only 5 of 14 large calculated changes measured at half their size or more. One more measured contact gave no result, as its relaxation didn't settle. A later comparison, with one spectrum each of MoSSe, WSSe, PtTe₂, phosphorene, arsenene and PbI₂ (such as that of Sakano et al.), was worse: their hole barriers were 0.38 eV off (0.73 for phosphorene), and a change of channel 0.41 eV, against 0.73 for predicting none. Beyond those, only the dichalcogenides of Mo and W, PtSe₂, InSe and GaSe were compared. The other properties, the metallic compounds and most of the other contacts weren't.", "properties": {"electron barrier": {"bar": "missed, with an error of 0.23 eV in a change of contact in spectra, against 0.20 for predicting no change, though it met the bar in devices and, over all the spectra, for a change of channel", "least_change_taken_as_resolved": "0.45 eV"}, "hole barrier": {"bar": "missed, with an error of 0.23 eV in a change of contact in spectra, against 0.20 for predicting no change, though it met the bar in devices and, over all the spectra, for a change of channel", "least_change_taken_as_resolved": "0.45 eV"}}, "failed": {"a barrier's change between two contacts, against spectra": "an error in a change of 0.23 eV, against a bar of 0.40 and 0.20 for predicting no change, though it beat that against devices"}}, "limits": "This is an ideal, clean and static contact to an undoped sheet, unlike a metal that is evaporated straight onto one. The free sheet's edges are moved rigidly, which leaves out the contact's screening of the gap and the mixing of their states. Barriers read from transistors can be far lower. Only pure Fe, Co and Ni have spin, and no charge density wave is looked for, though a contact's free top layer can relax into one. The sheet can shift one thin slab's work function by up to about 0.3 eV.", "caution": "Some of these results are doubtful; see the notes after them.", "definitions": "The electron barrier is the sheet's conduction edge less the Fermi level, and the hole barrier the Fermi level less its valence edge. The spacing is between the two facing planes of atoms. The work of separation parts the two without letting either relax.", "free_sheet": {"structure": "matlockite type", "lattice_A": [3.984, 3.984], "ionisation_energy_eV": 6.767, "electron_affinity_eV": 4.824}, "values": {"electron_barrier_eV": -0.328, "hole_barrier_eV": 2.271, "work_function_of_slab_underside_eV": 4.396, "vacuum_level_change_on_adding_sheet_eV": 0.126, "rigid_work_of_separation_J_per_m2": 0.231, "spacing_between_outer_planes_A": 3.664}, "cells": [{"contact_thickness": "2 layers", "contact_strains": [0.0336, -0.0348], "area_A2": 127.01, "weight": 1, "values": {"electron_barrier_eV": -0.328, "hole_barrier_eV": 2.271, "work_function_of_slab_underside_eV": 4.396, "vacuum_level_change_on_adding_sheet_eV": 0.126, "rigid_work_of_separation_J_per_m2": 0.231, "spacing_between_outer_planes_A": 3.664}, "largest_force_eV_per_A": 0.009, "structure_from_learned_potential": {"cell_A": [[3.984, 0.0, 0.0], [0.0, 31.876, 0.0], [0.0, 0.0, 32.069]], "symbols": ["Bi", "I", "Bi", "O", "O", "I", "Bi", "I", "Bi", "O", "O", "I", "Bi", "I", "Bi", "O", "O", "I", "Bi", "I", "Bi", "O", "O", "I", "Bi", "I", "Bi", "O", "O", "I", "Bi", "I", "Bi", "O", "O", "I", "Bi", "I", "Bi", "O", "O", "I", "Bi", "I", "Bi", "O", "O", "I", "Te", "Te", "Te", "Te", "Te", "Te", "Te", "Te", "Te", "Pt", "Pt", "Pt", "Pt", "Pt", "Pt", "Pt", "Pt", "Pt", "Te", "Te", "Te", "Te", "Te", "Te", "Te", "Te", "Te", "Te", "Te", "Te", "Te", "Te", "Te", "Te", "Te", "Te", "Pt", "Pt", "Pt", "Pt", "Pt", "Pt", "Pt", "Pt", "Pt", "Te", "Te", "Te", "Te", "Te", "Te", "Te", "Te", "Te"], "positions_A": [[3.26, 0.075, 23.209], [5.248, 2.069, 25.067], [5.248, 2.067, 20.767], [3.258, 2.07, 21.972], [5.244, 0.074, 21.974], [3.185, 0.066, 18.875], [3.259, 4.069, 23.204], [5.252, 6.058, 25.064], [5.247, 6.056, 20.765], [3.264, 6.059, 21.97], [5.257, 4.067, 21.968], [3.331, 4.079, 18.846], [3.26, 8.062, 23.201], [5.246, 10.044, 25.062], [5.248, 10.045, 20.755], [3.256, 10.05, 21.966], [5.248, 8.058, 21.968], [3.221, 8.089, 18.879], [3.258, 12.044, 23.192], [5.251, 14.022, 25.061], [5.248, 14.023, 20.742], [3.261, 14.023, 21.948], [5.252, 12.044, 21.957], [3.28, 12.042, 18.808], [3.262, 16.012, 23.191], [5.251, 17.998, 25.058], [5.248, 17.999, 20.749], [3.262, 17.998, 21.964], [5.252, 16.006, 21.958], [3.257, 16.034, 18.838], [3.259, 19.988, 23.193], [5.248, 21.978, 25.063], [5.25, 21.981, 20.75], [3.257, 21.977, 21.956], [5.253, 19.989, 21.96], [3.276, 19.955, 18.843], [3.262, 23.963, 23.198], [5.254, 25.959, 25.067], [5.25, 25.962, 20.764], [3.265, 25.956, 21.972], [5.25, 23.961, 21.963], [3.221, 23.954, 18.832], [3.26, 27.95, 23.21], [5.249, 29.952, 25.069], [5.248, 29.95, 20.778], [3.258, 29.949, 21.982], [5.258, 27.95, 21.976], [3.326, 27.936, 18.882], [2.426, 28.484, 15.286], [0.682, 24.948, 15.341], [2.883, 21.42, 15.385], [1.118, 17.835, 15.438], [3.331, 14.268, 15.416], [1.551, 10.698, 15.399], [3.782, 7.144, 15.311], [1.983, 3.634, 15.282], [0.251, 0.121, 15.266], [0.471, 27.265, 13.919], [2.697, 23.726, 13.966], [0.923, 20.174, 14.03], [3.139, 16.62, 14.051], [1.367, 13.061, 14.034], [3.576, 9.521, 13.989], [1.81, 5.98, 13.906], [4.012, 2.456, 13.885], [2.258, 30.802, 13.88], [2.493, 26.047, 12.57], [0.737, 22.496, 12.624], [2.946, 18.955, 12.673], [1.179, 15.415, 12.681], [3.39, 11.873, 12.652], [1.616, 8.346, 12.595], [3.833, 4.796, 12.53], [2.051, 1.262, 12.518], [0.297, 29.588, 12.53], [2.214, 28.334, 9.771], [0.443, 24.792, 9.771], [2.656, 21.25, 9.771], [0.885, 17.709, 9.771], [3.099, 14.167, 9.771], [1.328, 10.625, 9.771], [3.542, 7.084, 9.771], [1.771, 3.542, 9.771], [0.0, 0.0, 9.771], [0.295, 27.153, 8.394], [2.509, 23.612, 8.394], [0.738, 20.07, 8.394], [2.952, 16.528, 8.394], [1.181, 12.986, 8.394], [3.394, 9.445, 8.394], [1.623, 5.903, 8.394], [3.837, 2.361, 8.394], [2.066, 30.695, 8.394], [2.361, 25.973, 7.0], [0.59, 22.431, 7.0], [2.804, 18.889, 7.0], [1.033, 15.348, 7.0], [3.247, 11.806, 7.0], [1.476, 8.264, 7.0], [3.689, 4.722, 7.0], [1.918, 1.181, 7.0], [0.148, 29.514, 7.0]]}, "structure_after_dft": {"cell_A": [[3.984, 0.0, 0.0], [0.0, 31.876, 0.0], [0.0, 0.0, 32.069]], "symbols": ["Bi", "I", "Bi", "O", "O", "I", "Bi", "I", "Bi", "O", "O", "I", "Bi", "I", "Bi", "O", "O", "I", "Bi", "I", "Bi", "O", "O", "I", "Bi", "I", "Bi", "O", "O", "I", "Bi", "I", "Bi", "O", "O", "I", "Bi", "I", "Bi", "O", "O", "I", "Bi", "I", "Bi", "O", "O", "I", "Te", "Te", "Te", "Te", "Te", "Te", "Te", "Te", "Te", "Pt", "Pt", "Pt", "Pt", "Pt", "Pt", "Pt", "Pt", "Pt", "Te", "Te", "Te", "Te", "Te", "Te", "Te", "Te", "Te", "Te", "Te", "Te", "Te", "Te", "Te", "Te", "Te", "Te", "Pt", "Pt", "Pt", "Pt", "Pt", "Pt", "Pt", "Pt", "Pt", "Te", "Te", "Te", "Te", "Te", "Te", "Te", "Te", "Te"], "positions_A": [[3.258, 0.072, 23.198], [5.248, 2.07, 25.04], [5.25, 2.067, 20.762], [3.256, 2.07, 21.972], [5.244, 0.073, 21.974], [3.211, 0.067, 18.91], [3.255, 4.068, 23.193], [5.25, 6.061, 25.033], [5.246, 6.053, 20.752], [3.258, 6.057, 21.964], [5.253, 4.066, 21.967], [3.294, 4.072, 18.885], [3.257, 8.06, 23.179], [5.247, 10.046, 25.025], [5.251, 10.044, 20.734], [3.254, 10.048, 21.953], [5.246, 8.056, 21.957], [3.23, 8.074, 18.896], [3.256, 12.04, 23.17], [5.25, 14.022, 25.024], [5.248, 14.022, 20.723], [3.258, 14.022, 21.936], [5.25, 12.041, 21.946], [3.27, 12.038, 18.842], [3.258, 16.01, 23.168], [5.251, 17.996, 25.024], [5.248, 18.0, 20.727], [3.259, 17.997, 21.95], [5.249, 16.006, 21.945], [3.252, 16.027, 18.856], [3.257, 19.983, 23.172], [5.248, 21.976, 25.03], [5.253, 21.982, 20.737], [3.255, 21.978, 21.95], [5.252, 19.988, 21.951], [3.272, 19.966, 18.871], [3.259, 23.96, 23.184], [5.252, 25.958, 25.037], [5.248, 25.962, 20.752], [3.26, 25.957, 21.966], [5.247, 23.962, 21.959], [3.227, 23.956, 18.865], [3.256, 27.948, 23.195], [5.249, 29.951, 25.04], [5.25, 29.951, 20.768], [3.256, 29.95, 21.978], [5.255, 27.95, 21.971], [3.301, 27.941, 18.909], [2.4, 28.458, 15.159], [0.656, 24.924, 15.212], [2.856, 21.393, 15.254], [1.095, 17.814, 15.304], [3.308, 14.25, 15.276], [1.528, 10.684, 15.256], [3.758, 7.136, 15.179], [1.958, 3.616, 15.156], [0.217, 0.094, 15.136], [0.449, 27.239, 13.788], [2.676, 23.702, 13.834], [0.902, 20.154, 13.892], [3.12, 16.605, 13.91], [1.348, 13.05, 13.887], [3.557, 9.507, 13.845], [1.791, 5.964, 13.778], [3.991, 2.432, 13.758], [2.232, 30.774, 13.75], [2.478, 26.025, 12.46], [0.72, 22.48, 12.512], [2.93, 18.941, 12.557], [1.164, 15.405, 12.561], [3.375, 11.862, 12.529], [1.601, 8.327, 12.479], [3.817, 4.776, 12.428], [2.036, 1.238, 12.413], [0.274, 29.565, 12.421], [2.214, 28.334, 9.888], [0.443, 24.792, 9.888], [2.656, 21.25, 9.888], [0.885, 17.709, 9.888], [3.099, 14.167, 9.888], [1.328, 10.625, 9.888], [3.542, 7.084, 9.888], [1.771, 3.542, 9.888], [0.0, 0.0, 9.888], [0.295, 27.153, 8.541], [2.509, 23.612, 8.541], [0.738, 20.07, 8.541], [2.952, 16.528, 8.541], [1.181, 12.986, 8.541], [3.394, 9.445, 8.541], [1.623, 5.903, 8.541], [3.837, 2.361, 8.541], [2.066, 30.695, 8.541], [2.361, 25.973, 7.148], [0.59, 22.431, 7.148], [2.804, 18.889, 7.148], [1.033, 15.348, 7.148], [3.247, 11.806, 7.148], [1.476, 8.264, 7.148], [3.689, 4.722, 7.148], [1.918, 1.181, 7.148], [0.148, 29.514, 7.148]]}}], "notes_on_the_results": {"notes": ["the contact's top layer has distorted, by up to 0.09 Å, as in a charge density wave that fits this cell or by the sheet's pull, while the slab's bottom was held flat, so the barriers and the step in the vacuum level include any change that this makes in the contact", "in the slab's own method the sheet's conduction edge lies at −0.17 eV from the Fermi level, so with 0.1 eV of smearing electrons enter that band and hold the Fermi level there; the electron barrier uses HSE06's edge with its spin–orbit shift, which lies at −0.16 eV from that one", "a negative electron barrier means that there is none, and its size is overstated, by up to 0.16 eV, since in the slab's own method, which has no spin–orbit coupling, that band begins to fill so much later"]}, "run_times": ["starting structure from the learned potential PET-MAD (102 atoms): 44 s on 16 vCPUs (AMD EPYC).", "r²SCAN+rVV10 relaxation in our DFT code (102 atoms): 2,177 s on 60 vCPUs (Intel Xeon).", "r²SCAN+rVV10 single point in our DFT code (102 atoms): 278 s on 60 vCPUs (AMD EPYC).", "r²SCAN+rVV10 single points on the whole and its two parts in our DFT code (102 atoms): 857 s on 60 vCPUs (Intel Xeon).", "HSE06 run on the free sheet of BiOI for its spin–orbit shifts, without the coupling, started from r²SCAN, in our DFT code (6 atoms): 30 s on 16 vCPUs (Intel Xeon).", "HSE06 run on the free sheet of BiOI for its spin–orbit shifts, with the coupling, started from r²SCAN, in our DFT code (6 atoms): 369 s on 16 vCPUs (Intel Xeon)."]}